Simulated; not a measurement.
{"formula": "LiSi2N3", "space_group": "Cmc2_1", "property": "point defect", "of": {"defect": "N vacancy", "site": ["N", "4a", 0, 0.2255, 0.5666]}, "method": {"name": "DD-RSH-CAM supercell at one k-point, with the atoms held where r²SCAN left them after a search in PBEsol, and corrected for its size", "program": "VASP 6.6.1, with our DFT code for the band gap and the permittivities, and pydefect 0.10.1 for the correction", "known_error": "Seven anion vacancies' levels were 0.2 eV from measured ones on average."}, "notes": ["The remaining notes are on the crystal's structure and ground state.", "The gap in r²SCAN is typically 20 to 30% too narrow, by our tests."], "caution": "Some of these results are doubtful; see the notes after them.", "structure": {"cell": {"a": 9.206, "b": 5.286, "c": 4.778}, "sites": [["Li", "4a", 0, 0.159, 0], ["Si", "8b", 0.1658, 0.3366, 0.4875], ["N", "4a", 0, 0.2255, 0.5666], ["N", "8b", 0.1981, 0.3606, 0.126]], "relaxed_in": "r²SCAN", "starting_structure": "a calculated one from the Materials Project"}, "values": {"host_band_gap_eV": 7.66, "stable_charges": [3, 1, 0, -1, -3], "further_charges_may_be_stable": true, "transition_levels": [{"charges": "+3/+1", "above_valence_band_eV": 1.01, "below_conduction_band_eV": 6.65}, {"charges": "+1/0", "above_valence_band_eV": 4.57, "below_conduction_band_eV": 3.09}, {"charges": "0/-1", "above_valence_band_eV": 5.05, "below_conduction_band_eV": 2.61}, {"charges": "-1/-3", "above_valence_band_eV": 6.35, "below_conduction_band_eV": 1.31}]}, "ground_state": {"method": "r²SCAN", "program": "our DFT code", "energy_above_hull_meV_per_atom": 0, "magnetic_order": "none"}, "notes_on_the_results": {"notes": ["Charges from +3 to −3 were calculated, in a supercell of 96 atoms whose images lie 10.6 Å apart. There, at one mean-value k-point, away from Γ, VASP relaxed 20 defect structures with PBEsol, and then, with r²SCAN, the best at each charge that the defect held. A relaxation stops, often at its first step in the second functional, once it is predicted to gain under 4 meV more in the first or 8 meV in the second, and that gain is counted. One that runs out of steps may have up to 50 meV left. The size correction (after Kumagai and Oba) uses a static permittivity of 7.7 to 9.5 by axis. Of two sites it is on the one that is lowest at a charge of +3, by 0.71 eV in PBEsol. Its other charges were started only there, and on another site its levels may differ.", "VASP then ran DD-RSH-CAM on seven of the defect's structures and on the perfect cell, with the atoms held. Those are the states that were stable in r²SCAN or might become so, and the hybrid hasn't tested any other charge. The valence-band top is the perfect cell's highest level, moved by r²SCAN's step from its k-point to the true top, and the gap of 7.7 eV is DD-RSH-CAM's by our DFT code. DD-RSH-CAM's share of exact exchange falls from 100% at short range to 25% at long range, which is the inverse of the crystal's electronic permittivity, and is half way between at 0.3 Å.", "As the Fermi level rises through the gap, the defect's charge seems to go from +3 to +1, then 0, then −1, then −3. (+3/+1) lies 1.01 eV above the valence-band top and 6.65 eV below the conduction-band bottom. It takes more than one electron at once (negative U), and there the charge +2 lies 0.15 eV higher. (+1/0) lies 4.57 eV above the valence-band top and 3.09 eV below the conduction-band bottom. (0/−1) lies 5.05 eV above the valence-band top and 2.61 eV below the conduction-band bottom. (−1/−3) lies 6.35 eV above the valence-band top and 1.31 eV below the conduction-band bottom. It takes more than one electron at once, but there the charge −2 lies 0.08 eV higher, so near that a negative U isn't shown.", "Counting from the valence-band top, the study from r²SCAN's energies, in HSE06's gap of 6.5 eV, has (+3/+1) at 0.30 eV; (+1/0) at 3.92 eV; (0/−1) at 4.49 eV; (−1/−2) at 5.53 eV; (−2/−3) at 5.70 eV. That puts (+3/+1) 6.21 eV, (+1/0) 2.59 eV, (0/−1) 2.02 eV, (−1/−2) 0.97 eV and (−2/−3) 0.81 eV below HSE06's conduction-band bottom.", "At a charge of +3, its 2 nearest Si (at first 1.68 Å away) move about 0.5 Å outwards. At a charge of +1, its 2 nearest Si (at first 1.68 Å away) move about 0.1 Å inwards. At a charge of 0, with one unpaired electron and 62% of the atoms' spin on two Si, its 2 nearest Si (at first 1.68 Å away) move by under 0.05 Å on average. At a charge of −1, its 2 nearest Si (at first 1.68 Å away) move by under 0.05 Å on average. At a charge of −3, its 2 nearest Si (at first 1.68 Å away) move by 0.1 to 0.8 Å inwards.", "The study in r²SCAN has these doubts, which the hybrid hasn't tested. With the Fermi level at the conduction-band bottom, Si on N's site and a distant vacancy of Si together cost 2.3 eV less, so there this vacancy may turn into such a pair. A separate search, for the crystal's doping limits, found this defect lower, with a formation energy at the valence-band top of 12.56 eV at a charge of −2 and 24.80 eV at −4, though perhaps on another site. So a stable charge or a level may be missing or wrong here.", "In the study in r²SCAN, the last hole at a charge of +3 is bound hardly more deeply, if at all, than one that traps itself in the perfect crystal, which gains 0.36 eV with its self-interaction avoided. So it may belong or pass to the host, and that charge may not be stable."]}, "run_times": {"this_property": ["Our DFT code, r²SCAN DFPT permittivity and Born charges with their ground state (12 atoms, 96 k-points, further k-points of its own for the field's response): 16 s on 4 vCPUs (Intel Xeon 6975P-C).", "Our DFT code, RPA@r²SCAN dielectric matrix at one q-point with its ground state (12 atoms, 6 k-points, 1,043 empty bands, 150 eV screening cutoff): 21 s on 16 vCPUs (Intel Xeon).", "Our DFT code, DD-RSH-CAM single point (12 atoms, 48 k-points): 19 s on 16 vCPUs (Intel Xeon).", "Our DFT code, DD-RSH-CAM's screened stand-in single point with band energies (12 atoms, 48 k-points, bands at 6 k-points): 48 s on 16 vCPUs (Intel Xeon).", "Our DFT code, r²SCAN single point (12 atoms, 96 k-points): 4 s on 4 vCPUs (Intel Xeon 6975P-C).", "Our DFT code, HSE06 single point with band energies (12 atoms, 48 k-points, bands at 6 k-points): 32 s on 16 vCPUs (AMD EPYC).", "Our DFT code, r²SCAN single point with band energies (12 atoms, 216 k-points, bands at 4 k-points): 13 s on 4 vCPUs (Intel Xeon).", "Our DFT code, r²SCAN DFPT Γ-point phonons, permittivity and Born charges with their ground state (12 atoms, 96 k-points, further k-points of its own for the field's response): 46 s on 4 vCPUs (Intel Xeon 6975P-C).", "pydefect, finite-size charge corrections, 29 runs: 1 to 4 s each on 4 vCPUs, summing to 74 s.", "Its runs, timed or not, include those on the perfect crystal, and the semilocal search for the defect's structures."]}}